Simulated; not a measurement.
{"formula": "NiS", "space_group": "P6_3/mmc", "property": "the elastic constants, and the bulk, shear and Young's moduli", "method": {"name": "small strains, starting from the crystal as relaxed in r²SCAN+rVV10", "program": "our DFT code", "run_in": "r²SCAN+rVV10", "as_run": ["Our DFT code strained the relaxed crystal, in r²SCAN+rVV10."], "in_general": "The cell is strained slightly along each independent direction, its atoms are relaxed, and the elastic constants are read from the stresses, in the ground state's own method and magnetic order. The moduli are Hill's means for a dense polycrystal at 0 K. They say how a perfect crystal gives at first, and nothing of when it yields or breaks. Our DFT code, VASP or ABINIT gives the forces and stresses, and our own scripts fit the constants to them. Outside our DFT code they also relax the atoms, and they correct VASP's stress for its cutoff."}, "notes": ["Our DFT code strained the relaxed crystal, in r²SCAN+rVV10."], "values": {"bulk_modulus_in_GPa": 117, "shear_modulus_in_GPa": 53, "Young's_modulus_in_GPa": 138}, "structure": {"cell": {"a": 3.453, "c": 5.37}, "sites": [["Ni", "2a", 0, 0, 0], ["S", "2c", "1/3", "2/3", 0.25]], "relaxed_in": "r²SCAN+rVV10", "starting_structure": "a measured one from the Crystallography Open Database"}, "notes_on_the_results": {"notes": ["Elastic constants in GPa (atoms relaxed under strains of about 1%, x along a and y in the plane of a and b): C₁₁ = 200, C₁₂ = 83.4, C₁₃ = 76.6, C₃₃ = 185, C₄₄ = 46.3.", "A polycrystal, by Hill's mean: bulk modulus 117 GPa, shear modulus 53.0 GPa, Young's modulus 138 GPa, Poisson's ratio 0.30."]}, "run_times": {"this_calculation": ["Our DFT code, r²SCAN+rVV10 relaxation in a fixed cell for the elastic constants, 5 runs (4 atoms, 1,152 k-points, spin-polarised): from 9 s (1 step) to 18 s (3 steps) on 16 vCPUs, summing to 57 s."]}}